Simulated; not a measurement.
{"film": "amorphous In–Ga–Zn oxide (In:Ga:Zn = 2:1:3)", "defect": "an oxygen vacancy", "series": "Oxygen vacancies in amorphous In–Ga–Zn oxide (In:Ga:Zn = 2:1:3), from site to site", "method": "Plane-wave PAW DFT in our DFT code, at the one k-point (¼, ¼, ¼) and at the film's own fixed lattice. r²SCAN found the structures, with the middle of a smooth cutoff at 330 eV in the searches and then at 540 eV. HSE06, DD-PBE0 and HISS are single points at those structures, at 510 eV. DD-PBE0 has 1/ε∞ = 0.26 of exact exchange, by the film's calculated ε∞, and HISS is a double range-separated hybrid. An even number of electrons was relaxed without spin, and then tested for a lower magnetic state in r²SCAN, but in the hybrids only at saddles with a narrow gap. \"HSE06, relaxed\" is no single point, but has each structure converged again in HSE06. At each charge DFT relaxed starting structures about the site, and for a full shell that stayed there a learned potential proposed more. The lowest form at the site was taken, which needn't be the lowest in the cell. Where hops were searched, it then settled, step by step, into any lower minimum that it reaches with its electrons kept, either over less than 0.2 eV or, if that minimum is no hop away, by a way no higher than its lowest hop. Values are for the settled form unless they say otherwise. A vacancy lies at that O site of the perfect film which is left over when all O are matched to those by the least movement, so it can move while trapped electrons stay on some of the same metals. An ionised one often settles at another site, and its main level then includes that move. Annealing, which wasn't done, would let an ionised one find lower sites and the glass close up further about it, and so raise its levels. A formation energy has the Fermi level at the conduction edge, counts O from ½O₂ and H from ½H₂ at rest, and has Kumagai and Oba's correction for a charge's images. A level (q/q′) is the Fermi level at which those charges tie. Levels are counted from the same method's conduction edge in the perfect cell, with its atoms at rest, so a negative one is in the gap and a positive one in the band. That edge is at Γ, from a 2×2×2 mesh. Electrons that spread over more than a quarter of the atoms are the band's, and give no value. Atoms' shares and charges, lengths and harmonic wavenumbers are r²SCAN's. A free energy adds the ideal gas and three modes for each atom that comes or goes, and no other change in the film's vibrations or edges. To see whether the glass itself had relaxed, each full shell's form was undone, with any missing O put back in the best of up to 25 holes. A form one hop away wasn't, and may include such a gain. It's the end of one of the lowest few hops, and others may end lower. In, Ga and Zn count as bonded to O within 2.65, 2.35 and 2.5 Å, and to H within 2.45, 2.2 and 2.25. A bond to O is broken or made if it passes that by 0.15 Å on both sides. Coordinates are in Å from the O, the vacant site, the H or the middle of two H.", "film's_making": "The film is modelled by 7 cubic, periodic and stoichiometric cells of 162 atoms, with no surface and no hydrogen of their own. A learned potential cooled each from a melt, at 10 K/ps from 1,900 to 700 K, at no pressure. 3 more of this film's cells were dropped for beginning to crystallise. r²SCAN relaxed the cells to zero pressure, though a cube keeps a shear stress of about 1 GPa, and aged them: it put a vacancy (neutral, and +2) or a proton at each O, or a hydride beside each metal atom, relaxed, undid that and relaxed again, and kept any form that was over 0.04 eV lower with no O–O or metal–metal bond. A wider search can still find lower ones. A sputtered or ALD film isn't made so, and its structure may differ.", "known_errors": "At 34 sites r²SCAN's search was repeated with twice the effort and another seed. Of their 60 forms, 49 kept their energy within 0.05 eV. Seven came out lower, by up to 0.4 eV (about 30% of r²SCAN's gap), and four higher, by up to 0.75. Forms in five compositions were relaxed again in cells eight times as large, in r²SCAN at the lower cutoff and with no new search. Some bare vacancies then gave their electrons to the band, and fell by 0.4 to 1.5 eV (30% of r²SCAN's gap or more), so the small cell can hold forms that a film wouldn't. They were all three neutral ones whose filled level lay within 0.3 eV of the conduction edge, three of 13 from there to 0.7, and seven of nine at +1 within 0.6, but none of 13 deeper forms. With electrons kept at the defect, 39 levels moved by 0.05 eV (root mean square; 4% of that gap), and 81 formation energies by 0.06, but 20 others, in which more than five atoms move over 0.5 Å, by 0.18 (15%). At the same structures, 16 r²SCAN levels differed in VASP by 0.04 eV, and 40 formation energies by 0.07 (root mean squares; 3 and 5% of the gap). From each method's conduction edge, 29 levels lay on average 0.57 eV higher in r²SCAN than in the RPA with G₀W₀'s edge, and 0.40 higher in HSE06 (19 and 14% of G₀W₀'s gap). DD-PBE0's and HISS's differed from the RPA's by 2 and 5% of it (root mean squares), though their gaps are 17% wider. Where the ionised vacancy barely stays at its site, how far it settles depends on the search. ", "lab_check": "We found no measured thermodynamic level or formation energy of this defect in an amorphous film, so those and their trends with composition are unchecked. In crystalline ZnO, each method makes the vacancy deep, with no stable +1 charge, as is observed. Its filled level's depth there was 32% (1.0 eV) less than its absorption peak's energy in HSE06, which misses our bar of 0.8 eV, and 9 to 11% less in DD-PBE0 and HISS. With no bar set, 53 neutral vacancies' filled levels in amorphous InGaZnO₄ were compared with the mean optical depths of states in two sorts of transistor, which were put down to vacancies only by comparison with DFT. On average HSE06's were 17 and 31% too shallow, DD-PBE0's 36 and 13% too deep, and HISS's within 15%. HSE06's gap of amorphous InGaZnO₄ is 21% under measured ones, and DD-PBE0's and HISS's are 8 to 9% over.", "cell": {"atoms": "In24 Ga12 Zn36 O90", "side_Å": 12.76, "film's_density_g/cm³": 6.06}, "site": "cell 7, site 115 (In2Zn), an O that was chosen at random, apart from its cell's others", "that_O_in_the_perfect_film": {"its_metals_(and_how_many_O_each_has)": "Zn at 2.06 Å (5 O), In at 2.09 Å (5 O), In at 2.17 Å (5 O)", "Bader_charge_e": -1.29, "electron's_potential_energy_over_the_mean_at_O_eV": 0.14, "atoms_within_3.5_Å_xyz": "O 0.00 0.00 0.00; Zn 0.14 -1.68 -1.17; In 2.01 0.02 0.56; In -0.41 1.39 -1.62; In -2.66 0.47 0.84; O -2.41 1.04 -1.17; O 1.95 -2.16 0.31; O 1.69 1.35 -2.08; In -0.13 -0.53 3.04; O -0.11 3.20 -0.50; O -1.11 -1.12 -2.86; O 1.57 -1.45 -2.51; O -2.95 -1.55 0.02; O 1.93 -0.28 2.71; O -2.09 -0.28 2.65; O 2.49 2.03 1.12; O -0.42 -2.63 2.14"}, "cell's_gap_eV": {"r²SCAN": 1.11, "HSE06": 2.24, "DD-PBE0": 3.03, "HISS": 3.15, "HSE06, relaxed": 2.29}, "calculated_static_permittivity_in_the_correction": 14.4, "charges": [{"charge": "+2", "starting_structures": "31, of which 6 went to another place or bonding", "film's_change": {"furthest_move": "In by 0.78 Å", "move_over_0.5_Å": "2 In and 3 O", "bonds_broken": "1 In–O and 3 Zn–O", "bonds_made": "2 In–O"}, "atoms_within_3.5_Å_xyz": "Zn 0.33 -1.88 -1.26; In -0.49 1.36 -1.83; O 1.50 -1.83 0.36; O -0.86 -0.68 -2.48; O -2.39 1.10 -1.03; In 2.68 -0.18 0.91; O 1.62 1.27 -2.11; In -2.86 0.54 0.92; O -0.12 3.04 -0.51; In -0.12 -0.52 3.15; O -2.95 -1.49 0.07; O -2.07 -0.24 2.64; O 2.59 1.93 0.95; Ga 1.23 3.12 0.75; O -0.50 -2.62 2.18; Zn -2.76 -0.89 -1.87; O 1.66 -1.57 -2.61", "formation_energy_eV": {"r²SCAN": 3.68, "HSE06": 3.9, "DD-PBE0": 4.62, "HISS": 4.98, "HSE06, relaxed": 3.96}, "of_which_the_images'_correction_in_r²SCAN_eV": 0.35, "a_lower_form_one_hop_away": {"hop": "the vacancy moves", "barrier_in_r²SCAN_eV": 0.27, "formation_energy_eV": {"r²SCAN": 3.46, "HSE06": 3.69, "DD-PBE0": 4.4, "HISS": 4.79, "HSE06, relaxed": 3.74}}}, {"charge": "+1", "starting_structures": "4, of which 1 gave electrons to the conduction band", "trapped_electrons": {"of_the_highest_filled_level": "In with 4 O has 29% (and gains 0.47 e), In with 5 O has 4% (and gains 0.07 e)", "closest_of_those_metals": "In–In at 3.62 Å, against 3.53 in the perfect film"}, "film's_change": {"furthest_move": "O by 0.63 Å", "move_over_0.5_Å": "1 O", "bonds_broken": "1 Zn–O", "bonds_made": "1 In–O"}, "trapped_electrons'_Kohn–Sham_level_eV": {"r²SCAN": -0.64, "HSE06": -1.2, "DD-PBE0": -1.92, "HISS": -1.74, "HSE06, relaxed": -1.19}, "formation_energy_eV": {"r²SCAN": 3.81, "HSE06": 3.81, "DD-PBE0": 4.18, "HISS": 4.51, "HSE06, relaxed": 3.84}, "of_which_the_images'_correction_in_r²SCAN_eV": 0.11}, {"charge": "0", "starting_structures": "38, of which 3 gave electrons to the conduction band", "trapped_electrons": {"of_the_highest_filled_level": "In with 4 O has 26% (and gains 0.81 e), In with 4 O has 7% (and gains 0.23 e)", "closest_of_those_metals": "In–In at 3.15 Å, against 3.53 in the perfect film"}, "film's_change": {"furthest_move": "In by 0.36 Å"}, "atoms_within_3.5_Å_xyz": "In 1.69 0.11 0.44; In -0.32 1.39 -1.62; Zn 0.28 -1.94 -1.33; O -2.29 0.99 -1.11; O 1.77 -2.18 0.25; In -2.80 0.51 0.89; O 1.73 1.36 -2.16; In -0.14 -0.51 3.06; O -1.04 -1.17 -2.83; O -0.08 3.20 -0.50; O 1.92 -0.25 2.69; O -2.95 -1.53 0.05; O -2.10 -0.28 2.63; O 1.65 -1.48 -2.60; O -0.47 -2.64 2.15; O 2.50 2.07 1.16", "trapped_electrons'_Kohn–Sham_level_eV": {"r²SCAN": -0.62, "HSE06": -1.19, "DD-PBE0": -1.91, "HISS": -1.67, "HSE06, relaxed": -1.25}, "formation_energy_eV": {"r²SCAN": 3.61, "HSE06": 3.34, "DD-PBE0": 3.37, "HISS": 3.72, "HSE06, relaxed": 3.34}, "a_lower_form_one_hop_away": {"hop": "the vacancy moves", "barrier_in_r²SCAN_eV": 0.54, "formation_energy_eV": {"r²SCAN": 3.41, "HSE06": 3.24, "DD-PBE0": 3.29, "HISS": 3.8, "HSE06, relaxed": 3.16}}}], "level_(+2/0)_from_the_conduction_edge_eV": {"r²SCAN": -0.03, "HSE06": -0.28, "DD-PBE0": -0.62, "HISS": -0.63, "HSE06, relaxed": -0.31}, "that_level_with_the_lower_forms_one_hop_away_eV": {"r²SCAN": -0.03, "HSE06": -0.22, "DD-PBE0": -0.56, "HISS": -0.49, "HSE06, relaxed": -0.29}, "stable_charge_at_the_conduction_edge,_before_any_hop": {"r²SCAN": "0", "HSE06": "0", "DD-PBE0": "0", "HISS": "0", "HSE06, relaxed": "0"}, "those_methods_agree_on_it": true, "levels_with_every_charge_at_the_chosen_site_eV": {"(+2/+1)": {"r²SCAN": 0.13, "HSE06": -0.09, "DD-PBE0": -0.44, "HISS": -0.46, "HSE06, relaxed": -0.12}, "(+1/0)": {"r²SCAN": -0.2, "HSE06": -0.47, "DD-PBE0": -0.81, "HISS": -0.8, "HSE06, relaxed": -0.5}}, "correlation_energy_U_there,_the_second_electron's_level_less_the_first's_eV": {"r²SCAN": -0.32, "HSE06": -0.37, "DD-PBE0": -0.37, "HISS": -0.33, "HSE06, relaxed": -0.38}, "note_on_the_runs": "A run of rough relaxations has up to four, with the time of all and the steps of the longest.", "run_times": ["rough r²SCAN relaxations of a search, in our DFT code, 30 runs (161 to 162 atoms): 60 to 3,096 s each on 4 vCPUs (AMD EPYC, Intel Xeon).", "relaxations with a learned potential, and not DFT, 2 runs (161 atoms): 7 s each on one shared H100.", "r²SCAN relaxation and single point, in our DFT code, 3 runs (161 atoms): 205 to 1,293 s each on 8 vCPUs (AMD EPYC, Intel Xeon).", "single points in HSE06, DD-PBE0, HISS, with the search for lower states, in our DFT code, 4 runs (161 to 162 atoms): 41 to 162 s each on one H100.", "HSE06 relaxation and single point, in our DFT code, 3 runs (161 atoms): 24 to 70 s each on one H100.", "the molecule O₂ in each method, in our DFT code (2 atoms): 46 s on one H200.", "r²SCAN force constants by finite differences, in our DFT code (162 atoms): 352 s on 8 vCPUs (Intel Xeon).", "rough r²SCAN relaxations of a search, in our DFT code (162 atoms): 7 s on one H200.", "r²SCAN relaxation and single point, in our DFT code (162 atoms): 12 s on one H200.", "HSE06 relaxation and single point, in our DFT code (162 atoms): 19 s on one H200.", "single points in r²SCAN, HSE06, DD-PBE0, HISS, with the search for lower states, in our DFT code (162 atoms): 110 s on one H200.", "single points in HSE06, with the search for lower states, in our DFT code (162 atoms): 32 s on one H200."]}